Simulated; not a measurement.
{"formula": "Na3BrCl2", "space_group": "P-3m1", "property": "band gap", "method": {"name": "HSE06, without phonons or spin–orbit coupling, but for the values that name the coupling", "program": "dft"}, "notes": ["The change that spin–orbit coupling makes to the gap is from HSE06 made self-consistent with it."], "caution": "The crystal's structure or ground state is in some doubt; see the notes after the results.", "structure": {"cell": {"a": 4.047, "c": 9.911}, "sites": [["Na", "1a", 0, 0, 0], ["Na", "2d", "1/3", "2/3", 0.3216], ["Br", "1b", 0, 0, 0.5], ["Cl", "2d", "1/3", "2/3", 0.8393]], "relaxed_in": "r²SCAN", "starting_structure": "a calculated one from the Materials Project"}, "values": {"band_gap_eV": 5.53, "gap_type": "direct", "valence_top_at": "Γ", "conduction_bottom_at": "Γ", "least_direct_gap_eV": 5.53, "band_gap_with_spin_orbit_eV": 5.35, "least_direct_gap_with_spin_orbit_eV": 5.35}, "ground_state": {"method": "r²SCAN", "program": "dft", "energy_above_hull_meV_per_atom": 6, "band_gap_eV": 5.06, "magnetic_order": "none"}, "notes_on_the_results": {"notes": ["The remaining notes are on the crystal's structure and ground state.", "Learned potentials relaxed some other structures of this formula and put them higher, and DFT didn't calculate them, so one may still be lower."], "on_the_method": {"known_error": "In our tests on ten ionic halides to which it gave 4 to 6 eV, HSE06 was 1.1 to 2.6 eV narrower than the measured band gap."}}, "run_times": {"this_property": ["HSE06 single point with band energies (6 atoms, 50 k-points, bands at 2 k-points): 6 s on 16 vCPUs (AMD EPYC).", "r²SCAN+SOC single point with band energies (6 atoms, 50 k-points, with a search for the band edges over many further k-points): 10 s on 4 vCPUs (Intel Xeon Platinum 8488C).", "HSE06+SOC single point (6 atoms, 50 k-points): 31 s on 16 vCPUs (Intel Xeon).", "Together these used 11 vCPU-minutes."]}}